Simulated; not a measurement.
{"fragment": "SiH3SiH2SiH2", "formula": "Si3H7", "covered_by": "Br*, 12 in the cell, or 8.8 a nm²", "face": "C54-TiSi₂(111)", "about": "Part of a network of reactions for the thermal atomic layer deposition of TiSi2 on itself. The slab was cut from the crystal at rev-vdW-DF2's lattice (a = 4.805, b = 8.267, c = 8.541 Å), and is 6.9 Å thick, with its lowest 42% of atoms held and Si outermost. In rev-vdW-DF2 it had the lowest surface energy of 26 endings of 9 low-index faces that aren't polar, each in its smallest cell, at chemical potentials midway between those of the film's equilibria with its two neighbouring solids. In rev-vdW-DF2's tests of this slab with Cl, CO and an adatom, a finer k-mesh than the energies' moved an energy of adsorption by up to 0.01 eV (1.1%), a wider cell (where the site was the same) by 0.006 eV (0.5%), and more held layers by 0.04 eV (3.5%), where the percentages are of those energies' mean size. The film is taken to be this form of the crystal, though it may grow in another, or be amorphous.", "method": "Plane-wave PAW DFT in our DFT code. rev-vdW-DF2 made the structures and vibrations, from starts that learned potentials proposed, and r²SCAN+rVV10, optB88-vdW and RPBE are single points on those structures. optB88-vdW is close kin to rev-vdW-DF2, so their agreement shows little. RPBE has no dispersion, so it binds large fragments too weakly, to the slab and to each other. A star marks what is adsorbed. Energies are electronic, with no zero-point energy unless they say so. PET-MAD ran with D3 dispersion. The slab is Ti24Si48, with its lowest 30 atoms held, in a cell of 1.36 nm² by 27.5 Å, with a dipole correction. Its k-mesh is 2×2 shifted for structures and 3×3 for energies, which are extrapolated from a Gaussian smearing of 0.2 eV. Each energy had a search for lower electronic states. rev-vdW-DF2's also tested for a magnet, and the other methods have spin only where it found one. In a bond or a structure the slab's atoms are marked (s) and the layer's (l), and z is from the slab's highest atom under the layer alone. Atoms count as bonded within 1.22 times the sum of their covalent radii plus 0.1 Å, and hollows of different stacking aren't told apart. Wavenumbers are with the slab held still, so by the reduced mass the stretch of a bond to one of its atoms is too low, by up to about half where that atom is much the lighter. The layer is held still too, so the stretch of a heavy atom's bond to one of its light atoms can be several times too low. The layer's copies are spectators, and whatever the equation names is added to them. Every structure has that same count, which stay whole on the slab but are arranged anew, and its energy is taken against the layer alone, as its own search arranged it, which needn't be the lowest way. What is added can squeeze the spectators into the rest of a small cell, which can cost more than on a wide face at this coverage. Only a metal atom that is added, bare or in a complex, may bond to spectators, and not if one of its ligands is their like. Any other bond to one counts as another species, and so as another step. Whether such a layer would form, or last at a process's temperature, isn't tested here.", "the_layer_alone_in_rev-vdW-DF2": {"copies_by_their_bonds": {"Br to 1 Si and 1 Ti": 5, "Br to 1 Si": 4, "Br to 1 Si and 2 Ti": 2, "Br to 2 Si and 1 Ti": 1}, "it_rebuilds_the_face": "It moves atoms of the slab by up to about 1.8 Å."}, "known_errors": ["Against 9 binding energies of H, O and small molecules on Ru, Rh and Ir, derived from measurements, the mean absolute error was 0.33 eV (29% of the mean size) in rev-vdW-DF2, 0.49 (43%) in r²SCAN+rVV10, 0.33 (29%) in optB88-vdW and 0.29 (25%) in RPBE. In rev-vdW-DF2, all of them were too strong. RPBE's error is mostly that of NH₃ and two alkanes, which it binds too weakly or not at all. In rev-vdW-DF2, 7 differences between them of over 0.2 eV (0.61 on average) were 25% off, and 100% had the right sign. So rev-vdW-DF2 missed our pass mark (0.2 eV and 25%, with differences under 50% off and 85% right in sign). Trends between faces are barely tested. No measured case had a halogen, a precursor or a large ligand, or was on Mo or a compound.", "That check is of clean faces. Among spectators only two values were checked, water's binding among O on Ru and CO's barrier to burning among O on Rh (with 0.44 of a layer, against the measured 0.5), and the mean absolute error was 0.18 eV (20% of the mean size) in rev-vdW-DF2, 0.33 (37%) in r²SCAN+rVV10, 0.18 (21%) in optB88-vdW and 0.27 (30%) in RPBE. These are too few for a pass.", "A lower arrangement may exist. A fragment that is no step's reactant has seldom had such a start.", "Of 161 random states and tops on covered faces, a search twice as long from another seed found one lower by over 0.1 eV for 29 (18%), by 1.12 eV at most, and only a higher one for 25. It found one for 1 of the 2 that had none.", "In 14 random cases with no spin in the narrower cells, VASP's r²SCAN+rVV10 gave the saddles' heights over their two ends within 0.008 eV of this program's on average (1.0% of their mean size), and 0.04 eV at worst."], "search": "The learned potential PET-MAD relaxed 68 starts, and then 32 changes to the lowest. Some were set aside, as a spectator rose out of contact with the slab (28 starts); one of the slab's atoms left its site (16 starts); it bonded to a spectator (5 starts); it broke up (1 start). Another learned potential relaxed the lowest again. DFT relaxed 2 of the proposed structures.", "reaction": "3 SiH4(g) → SiH3SiH2SiH2* + 2.5 H2(g)", "its_energy_eV": {"covered": {"rev-vdW-DF2": 0.06, "r²SCAN+rVV10": 0.24, "optB88-vdW": 0.04, "RPBE": 1.32, "range": "1.28 eV, 308% of their mean size (0.20 eV without RPBE)", "signs": "agree"}, "clean": {"rev-vdW-DF2": -0.8, "r²SCAN+rVV10": -0.8, "optB88-vdW": -0.6, "RPBE": 0.43}}, "rise_from_the_clean_face_eV": {"rev-vdW-DF2": 0.86, "r²SCAN+rVV10": 1.03, "optB88-vdW": 0.64, "RPBE": 0.9, "range": "0.39 eV, 45% of their mean size (0.39 eV without RPBE)", "signs": "agree"}, "in_rev-vdW-DF2": {"bonded": "Si to 1 Si", "bonded_on_the_clean_face": "Si to 1 Si and 1 Ti; Si to 1 Ti; H to 1 Si and 1 Ti", "bonds_to_the_slab_Å": {"Si1–Si(s)": [2.38]}, "own_bonds_Å": {"Si1–H2": 1.49, "Si1–H3": 1.49, "Si1–Si4": 2.36, "Si4–H5": 1.5, "Si4–H6": 1.5, "Si4–Si7": 2.35, "Si7–H8": 1.5, "Si7–H9": 1.49, "Si7–H10": 1.49}, "bader_charge_e": 0.22, "bader_charges_e": {"Si1": 1.38, "Si4": 1.29, "Si7": 1.99}, "work_function_eV": {"the_layer_alone": 5.2, "with_it": 5.07}, "wavenumbers_cm-1": "43 48 81 87 128 154 158 249 338 364 402 452 492 501 607 649 681 720 854 880 896 914 918 2107 2139 2144 2145 2158 2162 2166", "to_the_nearest_spectators_Å": ["H2–Br(l) 2.77", "Si1–Br(l) 3.37", "H6–Br(l) 3.38"], "structure_Å": "Si1 0.00 0.00 2.21; H2 -0.30 -1.44 1.99; H3 -1.22 0.65 2.78; Si4 1.78 0.04 3.76; H5 1.27 -0.86 4.85; H6 2.97 -0.63 3.15; Si7 2.38 2.08 4.77; H8 3.37 1.77 5.85; H9 1.18 2.71 5.38; H10 3.01 3.03 3.81; Si(s) 0.33 0.90 0.03; Br(l) -1.35 -3.98 1.63; Br(l) 1.96 -1.40 -0.14; Br(l) 3.50 -3.74 1.96"}, "doubts": ["Some of these results are doubtful; see the notes after them."], "notes_on_the_results": {"doubts": ["SiH3SiH2SiH2*, with the layer, moves an atom of the slab by about 1.76 Å, so it doesn't simply lie on the face as that was cut.", "The layer itself may not last. In rev-vdW-DF2 a structure of it in which one of the slab's atoms left its site lay 0.65 eV lower, and was set aside."]}, "run_times": ["a search for a fragment's layers with the learned potential PET-MAD (96 atoms): 2,700 s on 16 vCPUs (AMD EPYC).", "anneals by molecular dynamics, and relaxations with a learned potential, and not DFT (84 atoms): 110 s on one shared H100.", "relaxations with a learned potential, and not DFT, 2 runs (84 to 94 atoms): 2 to 3 s each on one shared H100.", "rev-vdW-DF2 relaxation of a slab in our DFT code, 7 runs (84 to 94 atoms): 79 to 725 s each on 16 vCPUs (AMD EPYC, Intel Xeon).", "rev-vdW-DF2 single point on a slab in our DFT code, with a search for lower electronic states, 4 runs (84 to 94 atoms): 42 to 469 s each on 16 vCPUs (AMD EPYC, Intel Xeon).", "a search for a fragment's poses with the learned potential PET-MAD (82 atoms): 626 s on 16 vCPUs (AMD EPYC).", "a search for a fragment's poses among spectators with the learned potential PET-MAD (94 atoms): 583 s on 16 vCPUs (AMD EPYC).", "r²SCAN+rVV10 single point on a slab in our DFT code, with a search for lower electronic states, 2 runs (84 to 94 atoms): 184 to 465 s each on 16 vCPUs (AMD EPYC, Intel Xeon).", "optB88-vdW single point on a slab in our DFT code, with a search for lower electronic states, 2 runs (84 to 94 atoms): 57 to 78 s each on 16 vCPUs (Intel Xeon).", "RPBE single point on a slab in our DFT code, with a search for lower electronic states, 2 runs (84 to 94 atoms): 27 to 35 s each on 16 vCPUs (AMD EPYC).", "rev-vdW-DF2 force constants of an adsorbate by finite differences in our DFT code, 2 runs (94 atoms): 592 to 793 s each on 16 vCPUs (AMD EPYC, Intel Xeon)."]}